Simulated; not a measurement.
{"formula": "CuSbF5", "space_group": "C2/c", "property": "Mössbauer parameters", "of": {"nucleus": "121Sb"}, "method": {"name": "r²SCAN+rVV10", "program": "dft", "known_error": "In our tests its isomer shifts missed 16 measured ones by 0.5 mm/s on average, and its quadrupole couplings missed 83 measured ones of various elements, three of them Sb's, by 10% in the median."}, "notes": ["The parameters are for atoms at rest. Velocities are for the γ ray of 37.13 keV. They are calculated without the U, on the structure and in the magnetic order that r²SCAN+U+rVV10 gave. The coupling is eQVzz, for the ground level's tabulated quadrupole moment Q of −543 mb (Stone, IAEA, INDC(NDS)-0833, 2021).", "The hyperfine field rests on the calculated magnetic order, leaves out its orbital and dipolar parts, and isn't given as a value. At Sb in Pd₂MnSb it was 15% too large (Phys. Rev. C 13, OSTI 7362589).", "The isomer shift is against InSb, from the density at the nucleus by a straight line that is fitted to the measured shifts of 16 sites. In our tests that line put InSb itself at +0.47 mm/s, and not at zero. How well it ranks similar crystals hasn't been tested.", "Spin–orbit coupling is left out, which can move the gradients at and beside Sb. In our tests it moved some heavy elements' by next to nothing, and Bi's in Bi₂Se₃ by over half.", "The gradients are those of the magnetic state, whose order, uneven filling of the orbitals or slight distortion can give a site a gradient or an asymmetry that the structure's symmetry forbids.", "The remaining notes are on the crystal's structure and ground state.", "In our tests on five chlorides and bromides, the gap in r²SCAN with a U was up to 1.5 eV too narrow. We have tested no fluoride, whose gap may be several eV too narrow.", "r²SCAN+U+rVV10 can choose the wrong magnetic order, or give one to a crystal that really has none."], "caution": "The crystal's structure or ground state is in some doubt; see the notes after the results.", "values": {"sites": {"Sb": {"isomer_shift_mm_per_s": -6.76, "quadrupole_coupling_mm_per_s": 13.43, "Vzz_1e21_V_per_m2": -30.6, "asymmetry": 0.05, "Vzz_axis": "along b", "contact_hyperfine_field_T": null}}}, "structure": {"cell": {"a": 7.798, "b": 7.069, "c": 7.483, "beta": 107.49}, "sites": [["Cu", "4a", 0, 0, 0], ["Sb", "4e", 0, 0.4894, 0.25], ["F", "4e", 0, 0.0527, 0.25], ["F", "8f", -0.068, 0.3163, 0.9039], ["F", "8f", 0.2481, -0.0648, 0.5677]], "relaxed_in": "r²SCAN+U+rVV10 (U = 3 eV on Cu)", "starting_structure": "a calculated one from the Alexandria database"}, "ground_state": {"method": "r²SCAN+U+rVV10", "program": "dft", "energy_above_hull_meV_per_atom": 46, "magnetic_order": "antiferromagnetic"}, "notes_on_the_results": {"notes": ["At Sb the calculation gives a contact hyperfine field of zero.", "By Löwdin's projections, Sb's valence shell holds 1.79 s and 1.47 p electrons, of which the p orbital along the axis of Vzz holds 0.64 electrons, and the two across it 0.41 each on average. These counts move charge from anions to cations, so they compare only between sites with like neighbours, and to about 0.03 electron. In our tests such counts followed large changes of a gradient, but not always those of about 10%. In a few test crystals an s electron was worth about −19 mm/s of shift, and a p electron +1.", "The remaining notes are on the crystal's structure and ground state.", "The crystal's relaxation moved far from the starting structure.", "The electrons with a U may settle in several states, and this is the lowest that a search found in this cell."]}, "run_times": {"this_property": ["r²SCAN+rVV10 single point, 3 runs (14 atoms, spin-polarised): from 14 s (48 k-points) to 46 s (192 k-points) on 16 vCPUs (AMD EPYC), summing to 99 s.", "r²SCAN+rVV10 single point with electric field gradients (14 atoms, 192 k-points, spin-polarised): 44 s on 16 vCPUs (AMD EPYC).", "Together these used 38 vCPU-minutes."]}}